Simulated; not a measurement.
{"title": "The residual resistivity of Al3Nb (D022) with Nb on sites of Al, 3.1 for each 100 of all its sites, which is 4% of its Al sites", "composition, at.%": {"Al": 71.9, "Nb": 28.1}, "the perfect crystal": "Al3Nb (D022), I4/mmm (139)", "series": ["The residual resistivity of Al3Nb (D022) with Nb on sites of Al", "The residual resistivity of Al3Nb (D022) with defects, about 3 for each 100 of all the crystal's sites", "The residual resistivity of aluminides with the other element on sites of Al, about 3 for each 100 of all the crystal's sites"], "method": "The Kubo–Greenwood formula, summed by our own script on the levels and velocities of plane-wave PAW DFT in VASP 6.6.1, in r²SCAN, PBEsol and LDA, all on structures that PBEsol relaxed at 400 eV on 2×2×2 k-points. Each method has one self-consistent run on each cell, on 8 other inequivalent k-points, at 400 eV, with a Gaussian smearing of 0.1 eV and the PBE PAW datasets Al and Nb_pv. The runs have no spin, and no moments were tried. A periodic cell conducts perfectly by itself, so each one's conductivity, as a mean over directions, was summed with an added scattering rate η of 0.1 to 0.5 eV (a Lorentzian's half width), and fitted to 1/(ρ + aη) + cη. The result is the cells' mean ρ, and the extrapolation is our own. The atoms are at rest, so it leaves out phonons, as well as grain boundaries, surfaces, spin–orbit coupling and localisation beyond the cell.", "structures found by": "Three supercells of different shapes each had 144 Al and 48 Nb sites. In each, 6 random Al atoms were replaced by Nb. Each cell was shaken and relaxed on the learned potential PET-MAD, and PBEsol then relaxed its atoms and its cell. The disorder is frozen in, and wasn't annealed. We didn't calculate whether the crystal would hold so much, or would hold it in this form, so a real film may instead have other defects, clusters or a second phase.", "our tests": "We compared about 680 of our results with about 3 defects for each 100 sites, in PBEsol, with the dilute limit by another method and program, which they needn't match exactly. In hosts with ample carriers, about 530 defects with no spin gave a median of 0.99 times that limit, with four fifths between 0.78 and 1.22 times, and all between 0.3 and 2.5. Another 70 weak scatterers, whose limit is under 5 µΩ·cm, gave 0.8 to 2.3 times, and 34 that were run with spin 0.2 to 1.9. In semimetals and other hosts with few carriers, 46 gave 0.1 to 3.3 times. That leaves out the cases that we call unresolved and ten whose guests lay in another place, and no larger amount was compared. The functionals share these errors, so their spread is no bound on them.", "lab check": "This method narrowly passed its lab check on crystals. r²SCAN (or PBEsol, for three with moments) was off by a factor of 1.32 on average, where our limit for passing is 1.35, against the measured residual resistivities of 21 crystals with 2 to 26% of vacancies or solutes. It gave 0.6 to 1.3 times the measured value, but 3.5 times for one nitride whose perfect crystal is unstable. It put in the right order all ten pairs that differ only in amount, and whose measured values differ by over 20%. None had interstitials or exchanged atoms, and none was of NiAl, TiN, Ru, Mo, Rh or Ir.", "doubts": ["Some of these results are doubtful; see the notes after them."], "results": {"r²SCAN": {"the residual resistivity, in µΩ·cm": 434, "the same from each cell alone, µΩ·cm": [663, 323, 316], "the same from η of 0.2 to 0.6 eV, µΩ·cm": 465, "the same for the perfect crystal, which should give zero, µΩ·cm": 36.5, "states at the Fermi level, per eV and atom": 0.17, "the perfect crystal's states there": 0.14}, "PBEsol": {"the residual resistivity, in µΩ·cm": 396, "the same from each cell alone, µΩ·cm": [578, 319, 292], "the same from η of 0.2 to 0.6 eV, µΩ·cm": 423, "the same for the perfect crystal, which should give zero, µΩ·cm": 58.0, "states at the Fermi level, per eV and atom": 0.21, "the perfect crystal's states there": 0.15}, "LDA": {"the residual resistivity, in µΩ·cm": 395, "the same from each cell alone, µΩ·cm": [575, 319, 291], "the same from η of 0.2 to 0.6 eV, µΩ·cm": 422, "the same for the perfect crystal, which should give zero, µΩ·cm": 56.7, "states at the Fermi level, per eV and atom": 0.21, "the perfect crystal's states there": 0.15}}, "the methods' range, as % of their mean": 10, "the resistivity over the number of defects for each 100 of all the sites, µΩ·cm": {"r²SCAN": 140, "PBEsol": 130, "LDA": 130}, "each element's rough share of the states at the Fermi level within the atoms' spheres, in r²SCAN, %": {"Al": 10, "Nb": 90}, "the relaxed cells, in PBEsol": {"density, g/cm³": 4.76, "the perfect crystal's density, g/cm³": 4.6, "swelling over the perfect crystal with as many sites, % by volume (unsure by 0.5 points or more)": 1.2, "the largest principal strain of any cell against the perfect crystal, at equal volumes, % (unsure by up to 2 points)": 0.7, "rms move of the atoms from their sites, Å": 0.04, "shortest and typical distance from an atom of the first element to the nearest of the second, Å": {"Nb–Nb": [2.58, 3.78], "Nb–Al": [2.62, 2.71], "Al–Al": [2.67, 2.71]}}, "the first cell": {"vectors, Å": [[-7.68, 7.703, -8.581], [3.855, 11.576, 8.586], [11.514, 3.861, -8.567]], "atoms, Å": [["Al", 3.83, 11.57, -12.87], ["Al", -5.75, 7.7, -6.44], ["Al", 11.53, 5.79, -6.44], ["Al", -1.94, 9.65, -8.58], ["Al", -0.01, 9.66, -10.73], ["Al", 5.75, 3.85, -2.14], ["Al", -3.82, 7.72, -4.29], ["Al", -1.93, 7.72, -6.45], ["Al", -3.84, 9.64, -6.43], ["Al", 9.68, 9.73, -8.57], ["Al", 0.03, 5.8, -2.17], ["Al", -1.9, 7.73, -2.16], ["Al", 0.01, 7.73, -4.32], ["Al", 1.92, 7.76, -6.47], ["Al", -0.01, 9.66, -6.43], ["Al", 1.88, 9.71, -8.6], ["Al", 3.85, 9.68, -10.74], ["Al", 1.9, 11.58, -10.74], ["Al", 11.51, 7.71, -4.29], ["Al", -5.75, 11.56, -6.43], ["Al", 11.52, 9.64, -6.41], ["Al", 1.93, 5.79, 0.0], ["Al", 3.85, 5.8, -2.16], ["Al", 1.93, 7.74, -2.16], ["Al", 3.85, 7.73, -4.37], ["Al", 5.76, 7.84, -6.46], ["Al", 3.85, 9.71, -6.42], ["Al", 5.78, 9.72, -8.6], ["Al", 7.71, 9.7, -10.71], ["Al", 5.77, 11.6, -10.71], ["Al", -3.83, 11.56, -4.28], ["Al", -1.92, 11.57, -6.43], ["Al", -3.83, 13.48, -6.4], ["Al", 5.77, 5.79, 0.0], ["Al", 7.67, 5.79, -2.16], ["Al", 5.78, 7.75, -2.15], ["Al", 7.68, 7.71, -4.4], ["Al", 9.62, 7.73, -6.42], ["Al", 7.7, 9.71, -6.4], ["Al", 1.92, 13.5, -8.59], ["Al", 3.83, 13.5, -10.72], ["Al", 9.59, 7.72, -2.15], ["Al", -1.91, 9.65, 0.0], ["Al", 0.0, 9.64, -2.15], ["Al", -1.91, 11.57, -2.14], ["Al", 0.0, 11.57, -4.28], ["Al", 1.92, 11.59, -6.43], ["Al", 0.01, 13.49, -6.43], ["Al", 11.53, 11.56, -4.28], ["Al", 1.89, 7.68, 2.15], ["Al", 0.01, 9.65, 2.13], ["Al", 1.92, 9.65, 0.03], ["Al", 3.84, 9.65, -2.16], ["Al", 1.91, 11.56, -2.14], ["Al", 3.84, 11.58, -4.27], ["Al", 5.77, 11.61, -6.42], ["Al", 3.84, 13.5, -6.42], ["Al", 5.76, 13.51, -8.56], ["Al", 7.69, 13.5, -10.71], ["Al", 5.76, 15.42, -10.71], ["Al", 5.77, 17.34, -8.56], ["Al", -3.83, 13.47, -2.14], ["Al", 5.79, 19.25, -10.7], ["Al", -3.83, 15.4, -4.3], ["Al", -1.89, 15.38, -6.42], ["Al", 5.77, 9.63, 0.04], ["Al", 7.69, 9.64, -2.14], ["Al", 5.77, 11.54, -2.13], ["Al", 7.69, 11.58, -4.26], ["Al", 9.62, 11.59, -6.41], ["Al", 7.69, 13.51, -6.42], ["Al", 0.01, 15.41, -4.28], ["Al", 1.93, 15.42, -6.42], ["Al", 0.02, 17.34, -6.44], ["Al", 1.94, 17.33, -8.58], ["Al", 3.85, 17.33, -10.71], ["Al", 9.62, 11.55, -2.14], ["Al", -1.91, 13.49, 0.02], ["Al", 0.0, 13.49, -2.14], ["Al", -1.92, 15.4, -2.13], ["Al", 11.51, 15.47, -4.16], ["Al", 1.87, 11.6, 2.17], ["Al", -0.01, 13.51, 2.16], ["Al", 1.9, 13.49, 0.03], ["Al", 3.83, 13.48, -2.12], ["Al", 1.92, 15.41, -2.13], ["Al", 3.84, 15.42, -4.26], ["Al", 5.76, 15.42, -6.42], ["Al", 3.85, 17.34, -6.41], ["Al", 5.81, 21.16, -8.56], ["Al", -3.83, 17.35, -2.12], ["Al", 13.46, 15.46, -2.11], ["Al", 3.84, 11.58, 4.3], ["Al", 5.79, 11.58, 2.17], ["Al", 3.83, 13.5, 2.2], ["Al", 5.76, 13.44, 0.04], ["Al", 7.69, 13.46, -2.13], ["Al", 5.76, 15.39, -2.11], ["Al", 7.67, 15.4, -4.25], ["Al", 9.61, 15.43, -6.41], ["Al", 7.68, 17.35, -6.41], ["Al", -1.91, 17.34, 0.01], ["Al", 0.01, 17.35, -2.13], ["Al", 5.76, 11.58, 6.46], ["Al", 0.01, 19.27, -4.26], ["Al", 1.94, 19.25, -6.41], ["Al", 7.69, 13.44, 2.19], ["Al", 9.6, 13.41, 0.02], ["Al", 11.54, 13.47, -2.14], ["Al", 9.58, 15.38, -2.13], ["Al", 3.85, 19.26, -4.25], ["Al", 5.78, 19.26, -6.4], ["Al", 3.87, 21.16, -6.4], ["Al", 7.66, 7.69, -12.74], ["Al", 1.91, 15.43, 2.16], ["Al", -3.84, 5.77, -6.43], ["Al", 1.93, 17.35, 0.01], ["Al", 3.84, 17.34, -2.1], ["Al", 1.93, 19.28, -2.13], ["Al", 9.62, 5.81, -8.54], ["Al", 0.0, 1.94, -2.12], ["Al", -1.89, 3.88, -2.14], ["Al", 0.0, 3.86, -4.28], ["Al", 5.77, 15.39, 2.14], ["Al", -0.01, 5.78, -6.48], ["Al", 7.69, 17.33, -2.11], ["Al", 1.9, 7.73, -10.72], ["Al", 7.7, 19.28, -4.2], ["Al", 9.6, 19.28, -6.41], ["Al", 7.68, 21.19, -6.41], ["Al", -5.75, 9.64, -8.58], ["Al", 3.84, 1.93, -2.14], ["Al", 1.94, 3.86, -2.15], ["Al", 3.85, 3.85, -4.36], ["Al", 5.75, 3.74, -6.44], ["Al", 5.67, 5.83, -8.59], ["Al", 7.68, 3.87, -4.39], ["Al", 1.93, 11.56, -15.02], ["Nb", -3.8, 19.26, 0.01], ["Nb", 1.93, 21.18, -4.26], ["Nb", -3.85, 7.7, -8.58], ["Nb", -1.89, 5.8, -4.32], ["Nb", -0.03, 7.76, -8.58], ["Nb", 1.91, 9.63, -12.86], ["Nb", 0.05, 3.9, 0.0], ["Nb", 1.95, 5.8, -4.34], ["Nb", 3.82, 7.87, -8.62], ["Nb", 5.77, 9.66, -12.87], ["Nb", 3.85, 3.88, 0.0], ["Nb", 5.76, 5.8, -4.32], ["Nb", 7.8, 7.9, -8.52], ["Nb", 9.59, 5.79, -4.32], ["Nb", -1.91, 9.65, -4.29], ["Nb", -0.01, 11.59, -8.58], ["Nb", 0.03, 7.73, -0.02], ["Nb", 1.92, 9.66, -4.29], ["Nb", 3.83, 11.61, -8.57], ["Nb", 5.76, 13.5, -12.86], ["Nb", 5.76, 17.33, -12.84], ["Nb", 3.83, 9.64, 2.17], ["Nb", 3.84, 7.73, 0.03], ["Nb", 5.77, 9.68, -4.25], ["Nb", 7.7, 11.62, -8.55], ["Nb", 0.01, 15.41, -8.58], ["Nb", 9.61, 9.65, -4.27], ["Nb", -1.91, 13.48, -4.27], ["Nb", 0.0, 11.57, 0.0], ["Nb", 1.92, 13.49, -4.27], ["Nb", 3.85, 15.42, -8.57], ["Nb", 1.94, 9.64, 4.27], ["Nb", 3.83, 11.55, 0.05], ["Nb", 5.76, 13.5, -4.25], ["Nb", 7.69, 15.43, -8.56], ["Nb", 5.75, 9.64, 4.27], ["Nb", 7.69, 11.53, 0.01], ["Nb", 9.62, 13.48, -4.29], ["Nb", 3.86, 19.25, -8.57], ["Nb", 0.0, 15.42, 0.0], ["Nb", 1.92, 17.34, -4.27], ["Nb", 1.93, 13.52, 4.33], ["Nb", 3.82, 15.36, 0.02], ["Nb", 1.97, 5.77, -8.58], ["Nb", 5.75, 17.34, -4.26], ["Nb", 7.69, 19.27, -8.56], ["Nb", 5.77, 13.5, 4.32], ["Nb", 3.92, 5.79, -6.53], ["Nb", 7.68, 15.26, 0.03], ["Nb", 11.46, 17.41, -1.89], ["Nb", 5.81, 7.68, -10.63], ["Nb", 9.55, 17.32, -4.29], ["Nb", 7.57, 5.79, -6.62], ["Nb", 11.52, 15.31, 0.02]]}, "notes_on_the_results": {"doubts": ["In r²SCAN, PBEsol and LDA the cells differ so much that the value is over 15% unsure.", "Above about 300 µΩ·cm, localisation and the functionals' too small gaps matter, so the true value may be far higher.", "The perfect crystal should give zero, but gives 58 µΩ·cm in PBEsol and 57 µΩ·cm in LDA, as the fit can take low transitions between a crystal's own bands for scattering. This value may be too high by about as much.", "The perfect crystal has few or slow carriers, which so few k-points sample poorly, so with few or weak defects the value may be off severalfold."]}, "run_times": ["relaxations with the learned potential PET-MAD, and not DFT, 4 runs (192 atoms): 20 to 27 s each on 4 vCPUs (Intel Xeon).", "PBEsol relaxation, in VASP, 4 runs (192 atoms): 387 to 2,124 s each on 32 vCPUs (AMD EPYC, Intel Xeon).", "r²SCAN single point with optical matrix elements, in VASP, 6 runs (192 atoms): 1,126 to 2,271 s each on 32 vCPUs (AMD EPYC, Intel Xeon).", "PBEsol single point with optical matrix elements, in VASP, 6 runs (192 atoms): 732 to 1,799 s each on 32 vCPUs (AMD EPYC, Intel Xeon).", "LDA single point with optical matrix elements, in VASP, 6 runs (192 atoms): 772 to 2,080 s each on 32 vCPUs (AMD EPYC, Intel Xeon)."]}